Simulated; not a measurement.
{"material": "amorphous Hf₈₆Zr₁₄ oxide", "family": "amorphous high-κ oxides", "design": {"base": "Hf", "second": "Zr", "second_percent": 14, "third": null, "third_percent": 0, "fourth": null, "fourth_percent": 0, "nitrogen": 0}, "nominal_atomic_percent": {"Hf": 28.67, "O": 66.67, "Zr": 4.67}, "method": "One cell of this glass, which learned potentials quenched from the melt and DFT then relaxed. One cell's values scatter about the glass's. Springs kept the hot anions from pairing. So fast a quench leaves more disorder than a real glass has, and the composition may really crystallise or unmix. VASP then calculated the cells in r²SCAN+rVV10 at one k-point, without spin. A cell counts as relaxed if no force is over 0.15 eV/Å. A learned potential proposes how the ions follow a strain or a field, and directions in which it slides are pinned. That can leave one cell's modulus a fifth too high. The moduli are Voigt's averages, an upper bound. Neighbours are counted within 1.32 times the cation's usual distance to its three nearest anions, and their means are over the cations. The mean bond length averages each kind of bond's median. The formation energy is from the elements' crystals and molecules, whose runs had their own cutoff and k-meshes, with no correction. The electrons' responses are plain r²SCAN's. The spectrum is of independent electrons on a finer mesh, with the empty bands raised by HSE06's shift. Tauc's line is fitted where α is 30,000 to 200,000 per cm, and no gap is given where it ends well below the cells' lowest transitions. The index is at 633 nm, from ε∞ in a finite field, with that spectrum's dispersion.", "check_against_measurements": {"summary": "Against measurements on dense films and bulk glasses of oxides and oxynitrides, this method's mean error, and its root-mean-square error in a change, were: density 1% low and 5% (45 cases); Young's modulus 18% low and 21% (29 cases); index 1% high and 3% (34 cases); dielectric constant κ 3% low and 37% (76 cases); Tauc gap 13% low and 23% (31 cases, and 1 with no value). Over amorphous materials of all sorts, they were 1% high and 2% for 50 bond lengths, and 1% high and 13% for 53 coordination numbers. No formation energy or thermal conductivity was compared.", "properties": {"density": {"bar": "met", "least_change_taken_as_resolved": "12%"}, "Young's modulus": {"bar": "missed, with an error in a change of 21% (23% among films), against a bar of 11% and 64% for predicting no change", "least_change_taken_as_resolved": "26%"}, "refractive index": {"bar": "missed, with an error in a change of 4.1% among films, against a bar of 3.5% and 19% for predicting no change", "least_change_taken_as_resolved": "7%"}, "dielectric constant κ": {"bar": "missed, with an error in a change of 37% (45% among films), against a bar of 15% and 90% for predicting no change", "least_change_taken_as_resolved": "57%"}, "Tauc gap": {"bar": "missed, with an error in a change of 23%, against a bar of 9% and 39% for predicting no change", "least_change_taken_as_resolved": "26%"}, "mean bond length": {"bar": "missed, with an error in a change of 2.7% among films, against a bar of 2% and 22% for predicting no change", "least_change_taken_as_resolved": "4%"}, "mean coordination number": {"bar": "missed, with an error in a change of 13% (15% among films), against a bar of 10% and 69% for predicting no change", "least_change_taken_as_resolved": "17%"}}}, "atoms_in_the_cell": {"Hf": 28, "O": 66, "Zr": 5}, "density_g_per_cm3": 8.708, "youngs_modulus_gpa": 145.708, "mean_coordination": 6.606, "mean_bond_length_angstrom": 2.116, "formation_energy_ev_per_atom": -3.703, "static_dielectric_constant": 18.047, "refractive_index": 2.094, "tauc_gap_ev": 5.241, "bulk_modulus_gpa": 114.544, "shear_modulus_gpa": 56.564, "electronic_dielectric_constant": 4.255, "hse06_gap_between_levels_at_gamma_ev": 5.067, "failures": [], "structure_from_the_learned_potential": {"cubic_cell_side_angstrom": 10.885, "positions_angstrom": {"Hf": [[9.91, 5.217, 2.681], [2.002, 9.723, 8.146], [7.043, 10.069, 5.891], [8.694, 5.415, 5.819], [4.343, 3.862, 3.9], [6.875, 4.062, 2.018], [5.254, 4.341, 9.455], [1.445, 0.851, 5.736], [9.793, 10.724, 8.645], [4.888, 9.212, 2.587], [2.473, 10.194, 0.421], [10.109, 8.866, 5.978], [4.779, 1.699, 1.17], [8.191, 9.817, 0.448], [5.559, 7.001, 7.583], [10.808, 7.851, 0.309], [1.311, 5.073, 4.596], [6.645, 7.198, 4.329], [10.141, 3.209, 7.47], [2.365, 7.067, 2.271], [1.548, 2.282, 2.01], [0.022, 10.248, 2.782], [6.509, 2.305, 6.623], [0.296, 6.324, 7.782], [8.515, 5.736, 10.09], [3.141, 8.155, 5.619], [7.595, 1.975, 10.131], [6.008, 7.323, 0.377]], "O": [[5.789, 2.493, 2.786], [0.67, 3.884, 2.844], [0.319, 10.667, 7.075], [5.693, 0.904, 10.378], [3.962, 10.81, 1.863], [9.563, 0.696, 3.377], [8.346, 6.107, 3.822], [6.483, 2.96, 8.524], [2.959, 1.454, 0.308], [7.848, 7.801, 10.583], [8.646, 3.502, 2.711], [7.737, 10.642, 9.394], [6.976, 6.263, 6.227], [4.884, 7.219, 5.556], [3.066, 5.502, 3.333], [5.847, 7.41, 2.488], [3.493, 3.313, 9.189], [10.093, 4.44, 4.674], [0.75, 2.86, 0.301], [5.145, 3.053, 5.568], [1.43, 1.099, 3.764], [6.689, 5.862, 9.017], [3.582, 10.368, 9.392], [10.014, 6.869, 6.113], [8.454, 3.777, 10.473], [10.258, 6.769, 9.496], [4.459, 5.226, 7.737], [1.708, 8.675, 9.984], [8.214, 0.918, 0.792], [5.894, 0.462, 7.258], [7.091, 5.654, 0.838], [0.429, 9.512, 4.592], [9.349, 5.058, 7.864], [2.068, 5.838, 8.6], [9.95, 9.46, 10.163], [6.271, 8.894, 7.356], [0.968, 0.365, 1.328], [5.929, 5.037, 3.516], [2.719, 10.119, 6.212], [0.537, 8.338, 7.56], [1.842, 6.73, 5.676], [0.563, 6.507, 3.179], [5.92, 3.26, 0.305], [1.03, 0.259, 9.408], [5.157, 8.077, 9.498], [9.578, 9.061, 1.765], [6.259, 9.417, 0.97], [8.242, 3.398, 6.163], [5.87, 9.409, 4.328], [3.742, 8.247, 0.955], [0.756, 4.616, 6.579], [3.42, 2.926, 2.316], [1.271, 8.831, 1.684], [0.762, 3.548, 8.668], [8.804, 10.008, 7.025], [3.378, 8.042, 7.743], [1.677, 6.54, 0.459], [2.793, 3.882, 5.286], [3.254, 8.455, 3.593], [10.552, 2.023, 5.837], [2.243, 1.988, 7.16], [8.182, 8.571, 5.017], [7.563, 1.1, 5.262], [9.734, 6.18, 0.956], [9.257, 1.793, 8.666], [4.492, 5.83, 10.698]], "Zr": [[5.605, 10.206, 8.999], [1.764, 2.156, 9.697], [2.65, 4.063, 7.399], [9.099, 2.253, 4.388], [3.088, 7.079, 9.841]]}}, "structure_relaxed_by_dft": {"cubic_cell_side_angstrom": 10.747, "positions_angstrom": {"Hf": [[9.723, 5.106, 2.485], [2.107, 9.794, 7.954], [7.228, 9.946, 5.668], [8.572, 5.627, 5.626], [4.075, 3.703, 3.92], [6.751, 4.181, 2.264], [5.273, 4.351, 9.405], [1.407, 1.24, 5.729], [9.743, 10.577, 8.485], [4.886, 9.084, 2.489], [2.472, 10.067, 0.42], [10.073, 8.766, 5.693], [4.667, 1.773, 1.157], [8.158, 9.716, 0.474], [5.463, 7.037, 7.405], [10.74, 7.777, 0.242], [1.134, 4.951, 4.565], [6.331, 7.009, 4.284], [9.718, 3.409, 7.742], [2.342, 6.923, 2.243], [1.319, 2.212, 1.961], [0.008, 9.916, 2.928], [6.346, 2.411, 6.476], [0.459, 6.323, 7.522], [8.565, 5.795, 9.759], [2.812, 8.146, 5.52], [7.529, 1.926, 10.019], [6.092, 7.167, 0.305]], "O": [[5.575, 2.561, 2.88], [0.549, 3.875, 2.731], [0.362, 10.618, 6.88], [5.638, 0.95, 10.267], [3.987, 10.742, 1.885], [9.243, 10.154, 4.386], [8.006, 5.788, 3.535], [6.363, 2.91, 8.398], [2.842, 1.444, 0.304], [7.93, 7.73, 10.413], [8.494, 3.299, 2.692], [7.632, 10.512, 9.321], [6.673, 5.958, 6.117], [4.706, 7.349, 5.484], [2.904, 5.308, 3.382], [5.697, 7.188, 2.347], [3.458, 3.404, 9.167], [9.861, 4.37, 4.585], [0.499, 2.67, 0.304], [4.666, 3.213, 5.849], [0.353, 1.268, 3.776], [6.62, 5.911, 8.989], [3.605, 10.337, 9.27], [10.275, 6.727, 5.669], [8.587, 3.772, 9.668], [10.267, 6.923, 9.196], [4.43, 5.279, 7.758], [1.718, 8.626, 9.788], [8.243, 0.954, 0.848], [5.982, 0.5, 7.03], [7.243, 5.483, 0.808], [0.928, 8.983, 4.442], [9.176, 5.402, 7.636], [2.116, 5.803, 8.493], [9.905, 9.454, 10.106], [6.307, 8.85, 7.179], [0.985, 0.244, 1.523], [5.592, 5.012, 3.698], [2.732, 10.286, 6.027], [0.915, 8.274, 7.09], [2.168, 6.264, 5.784], [0.5, 6.396, 3.102], [6.019, 3.263, 0.404], [1.019, 0.299, 9.272], [5.161, 8.031, 9.367], [9.455, 8.86, 1.799], [6.25, 9.246, 0.936], [8.093, 3.506, 6.085], [6.064, 9.242, 4.125], [3.663, 8.264, 0.883], [0.709, 4.493, 6.567], [3.21, 2.826, 2.293], [1.258, 8.652, 1.694], [0.627, 3.679, 8.731], [8.785, 9.629, 7.018], [3.434, 8.117, 7.589], [1.739, 6.446, 0.405], [2.247, 3.192, 4.972], [3.312, 8.255, 3.52], [10.34, 2.15, 6.143], [2.213, 2.02, 7.366], [8.065, 7.902, 5.175], [7.479, 1.247, 5.094], [9.789, 6.014, 0.736], [9.024, 1.653, 8.508], [4.493, 5.791, 10.678]], "Zr": [[5.612, 10.123, 8.781], [1.715, 2.218, 9.533], [2.72, 4.107, 7.301], [9.166, 2.272, 4.505], [3.136, 7.071, 9.7]]}}, "run_times": ["melt and quench on the learned potential PET-MAD-S 1.6 (with VASP's single points, to correct its pressure), 6 runs (99 to 102 atoms): 6,508 to 8,771 s each on 4 vCPUs (AMD EPYC).", "r²SCAN+rVV10 relaxation in VASP, 6 runs (99 to 102 atoms): 244 to 1,533 s each on 16 vCPUs (AMD EPYC, Intel Xeon).", "r²SCAN response to a field in VASP, 4 runs (99 to 102 atoms): 1,252 to 1,990 s each on 16 vCPUs (AMD EPYC, Intel Xeon).", "r²SCAN+rVV10 force constants in VASP, 4 runs (99 to 102 atoms): 608 to 1,003 s each on 16 vCPUs (AMD EPYC, Intel Xeon).", "r²SCAN+rVV10 elastic constants in VASP, 6 runs (99 to 102 atoms): 886 to 2,136 s each on 16 vCPUs (AMD EPYC, Intel Xeon).", "HSE06 levels in VASP, 4 runs (99 to 102 atoms): 185 to 416 s each on 16 vCPUs (AMD EPYC, Intel Xeon).", "r²SCAN optical spectrum in VASP, 4 runs (99 to 102 atoms): 508 to 844 s each on 16 vCPUs (AMD EPYC, Intel Xeon)."]}